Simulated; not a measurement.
{"subject": "Diffusion of Pd along the coincidence interface of Cu(001) with TiN(001)", "series": ["Solutes and the host's own atoms diffusing along the coincidence interface of Cu(001) with TiN(001), in which the moving element changes", "Diffusion of Pd along interfaces of Cu (fcc), in which the liner or cap changes"], "method": "Plane-wave PAW r²SCAN, at a cutoff of 510 eV, with no spin–orbit coupling, zero-point energy, tunnelling or entropy. The periodic cell has 177 sites and one defect, 9.1 Å from its images. Its size is fixed, as are the atoms at its second interface, 15.0 Å away through the Cu and 8.7 Å on the other side. The perfect crystal's cell has 108 sites, and meshes that are about as dense. A learned potential proposed the defect's forms and the hops between them, some of several atoms at once, from 4.5 Å into the Cu, where heights are negative, to 1.0 Å beyond the interface. The guest wasn't tried on the sites of the TiN or inside that, where it may lie lower. An optimiser of ours then relaxed on r²SCAN's forces the forms that might be lowest, and the forms and saddles of the lowest routes, aiming at 0.03 eV/Å, on 5 k-points and with a Gaussian smearing of 0.25 eV. Those runs had no spin. It passed by those of the host's hops that the potential, corrected by the case's DFT results, put about 0.3 eV or more under their route's top. Hops in which atoms pass from site to site in a ring round the cell were left out. Each relaxed hop was traced from end to end, in steps that move no atom by more than about 1 Å, so a short one may have no points but its ends and its top. No frequencies were calculated. Each energy is a single point on 30 k-points, with a search for lower electronic states, extrapolated from a smearing of 0.15 eV. There the program solves a few k-points and interpolates to the rest, and the search's trials take a coarser mesh. The other methods are such single points on r²SCAN's deciding structures, on 30 k-points, scaled to their own volume of Cu: PBEsol (480 eV, lengths × 0.9964) and RPBE (480 eV, lengths × 1.0269). Lengths, charges and moments are r²SCAN's. A route is a chain of hops that carries Pd on without end, at least partly along the named direction, and its migration barrier is its highest point over that defect's lowest form. A guest and its vacancy or extra atom travel together, within about half the cell's width, so routes on which they part are left out. Each activation energy counts from the lowest state in its own cell, so where the interface binds the mover it can have a higher one than the crystal and still carry more. An activation energy adds the cost of forming that defect from the lowest state of Pd in the same cell, with the host's atoms taken from or given to the perfect crystal.", "known_errors": "In random cases without a gap, a second search, twice as hard and on another potential, changed the easiest direction's value by 0.03 eV on average (2% of the mean value), and by over 0.1 eV in 4 of 32, and the other direction's by 0.02 eV on average (1% of the mean value), and by over 0.1 eV in 3 of 32. In tests, mostly of metals' grain boundaries, a new search in a cell of about twice the area changed the easiest direction's value by 0.15 eV on average (8% of the mean value), and by over 0.1 eV in 7 of 12, and the other direction's by 0.13 eV on average (6% of the mean value), and by over 0.1 eV in 3 of 11. One ordered boundary or interface at 0 K isn't a real one, which is more disordered and has many routes.", "lab_check": "This sort missed its lab check, of activation energies along wires' interfaces. Differences between liners or caps were off by 0.39 eV, or 128% of their measured size. Real liners and caps are often amorphous, and ours are crystals.", "clean_interface": {"method": "r²SCAN", "surface_cells_of_wire_and_partner": [13, 9], "angle_between_their_shortest_lattice_vectors_deg": 33.7, "wire_strain_percent": 0, "partner_principal_strains_percent": [1.5, 1.5], "wire_thickness_A": 15.0, "partner_thickness_A": 8.6, "wire_atoms_in_a_full_layer": 13, "wire_atoms_added_at_the_interface": 1, "wires_outer_layers": [{"atoms": 14, "spacing_from_the_partners_first_layer_A": 2.32}], "pairs_across_the_interface": {"Cu-N": {"shortest_A": 1.99, "within_2.44_A": {"pairs_per_nm2": 7.2, "mean_A": 2.01}}, "Cu-Ti": {"shortest_A": 2.67, "within_3.5_A": {"pairs_per_nm2": 45.7, "mean_A": 2.96}}}, "work_of_separation_J_m2": 1.44, "parted_face": "The faces keep the interface's own arrangement or number of atoms, so they aren't both perfect.", "work_of_adhesion_against_a_perfect_face_J_m2": 1.32, "work_of_parting_one_layer_within_the_wire_J_m2": 2.85, "found_by": "learned potentials' searches over translations and the number of the wire's atoms, with the lowest forms relaxed in r²SCAN. The orientation and termination were chosen, and the interface was kept sharp."}, "in_the_perfect_crystal": [{"defect": "Pd on a site", "searched": {"PET-MAD": {"starts": 5, "forms": 1}, "r²SCAN": {"forms": 1}}, "forms": [{"form": "A", "Pd": {"neighbours_A": {"Cu": [2.57, 2.57, 2.57, 2.57, 2.57, 2.57, 2.57, 2.57, 2.57, 2.57, 2.57, 2.58]}, "next_atom_beyond_those_A": 3.57, "Voronoi_volume_A3": 12.0, "from_the_nearest_Cu_site_A": 0.0, "Bader_charge_e": -0.41}, "over_the_lowest_form_eV": {"r²SCAN": 0.0}}], "lowest_form_over_the_lowest_state_of_Pd_here_eV": {"r²SCAN": 0.0, "PBEsol": 0.0, "RPBE": 0.0}}, {"defect": "Pd in place of Cu, with one Cu vacancy", "searched": {"PET-MAD": {"starts": 20, "forms": 6, "paths": 8}, "r²SCAN": {"forms": 6, "paths": 2}}, "forms": [{"form": "A", "Pd": {"neighbours_A": {"Cu": [2.53, 2.54, 2.54, 2.54, 2.56, 2.56, 2.59, 2.6, 2.6, 2.6, 2.62]}, "next_atom_beyond_those_A": 3.48, "Voronoi_volume_A3": 13.0, "from_the_nearest_Cu_site_A": 0.08, "Bader_charge_e": -0.4}, "emptiest_Cu_site_before_it_was_emptied": {"neighbours_A": {"Cu": [2.53, 2.53, 2.53, 2.53, 2.53, 2.53, 2.53, 2.53, 2.53, 2.53, 2.53, 2.53]}, "next_atom_beyond_those_A": 3.58, "Voronoi_volume_A3": 11.4}, "nearest_atom_to_that_site_now_A": 2.44, "Pd_to_that_A": 2.44, "over_the_lowest_form_eV": {"r²SCAN": 0.0}}, {"form": "B", "Pd": {"neighbours_A": {"Cu": [2.57, 2.57, 2.57, 2.57, 2.57, 2.57, 2.57, 2.58, 2.58, 2.58, 2.58, 2.58]}, "next_atom_beyond_those_A": 3.57, "Voronoi_volume_A3": 12.1, "from_the_nearest_Cu_site_A": 0.01, "Bader_charge_e": -0.41}, "emptiest_Cu_site_before_it_was_emptied": {"neighbours_A": {"Cu": [2.53, 2.53, 2.53, 2.53, 2.53, 2.53, 2.53, 2.53, 2.53, 2.53, 2.53, 2.53]}, "next_atom_beyond_those_A": 3.58, "Voronoi_volume_A3": 11.4}, "nearest_atom_to_that_site_now_A": 2.48, "Pd_to_that_A": 6.68, "over_the_lowest_form_eV": {"r²SCAN": 0.02}}, {"form": "C", "Pd": {"neighbours_A": {"Cu": [2.56, 2.56, 2.56, 2.56, 2.57, 2.57, 2.57, 2.57, 2.57, 2.57, 2.57, 2.57]}, "next_atom_beyond_those_A": 3.57, "Voronoi_volume_A3": 12.0, "from_the_nearest_Cu_site_A": 0.01, "Bader_charge_e": -0.43}, "emptiest_Cu_site_before_it_was_emptied": {"neighbours_A": {"Cu": [2.53, 2.53, 2.53, 2.53, 2.53, 2.53, 2.53, 2.53, 2.53, 2.53, 2.53, 2.53]}, "next_atom_beyond_those_A": 3.58, "Voronoi_volume_A3": 11.4}, "nearest_atom_to_that_site_now_A": 2.5, "Pd_to_that_A": 3.57, "over_the_lowest_form_eV": {"r²SCAN": 0.04}}], "lowest_form_over_the_lowest_state_of_Pd_here_eV": {"r²SCAN": 1.12, "PBEsol": 1.23, "RPBE": 0.98}, "main_hops": [{"hop": 1, "between_forms": ["A", "A"], "atoms_that_move_A": [["Pd", 2.36]], "Pd_at_the_top": {"neighbours_A": {"Cu": [2.42, 2.42, 2.42, 2.42, 2.74, 2.74, 2.74, 2.74]}, "next_atom_beyond_those_A": 3.29, "Voronoi_volume_A3": 15.0, "Bader_charge_e": -0.29}, "top_over_its_two_ends_eV": {"r²SCAN": [0.95, 0.95]}, "top_over_the_lowest_form_eV": {"r²SCAN": 0.95}}], "lowest_route_in_any_direction": {"hops_in_a_repeat": 5, "repeat_A": 2.53, "highest_hop": 1, "migration_barrier_eV": {"r²SCAN": 0.95, "PBEsol": 0.98, "RPBE": 0.84}}}, {"defect": "Pd as an interstitial, or on a site beside an interstitial Cu atom", "not_calculated": "The learned potential put this defect's forms, and any routes that it found, over 1 eV above another's."}], "at_the_interface": [{"defect": "Pd on a site", "searched": {"PET-MAD": {"starts": 30, "forms": 14}, "r²SCAN": {"forms": 2}}, "forms": [{"form": "A", "Pd": {"height_A": -2.67, "neighbours_A": {"Cu": [2.54, 2.55, 2.58, 2.64, 2.64, 2.7, 2.74, 2.74, 2.75, 2.78, 2.81, 2.92, 2.96, 3.18]}, "next_atom_beyond_those_A": 3.46, "Voronoi_volume_A3": 13.8, "from_the_nearest_Cu_site_A": 0.05, "Bader_charge_e": -0.32}, "over_the_lowest_form_eV": {"r²SCAN": 0.0}}], "lowest_form_over_the_lowest_state_of_Pd_here_eV": {"r²SCAN": 0.0, "PBEsol": 0.0, "RPBE": 0.0}}, {"defect": "Pd in place of Cu, with one Cu vacancy", "searched": {"PET-MAD": {"starts": 292, "forms": 233, "paths": 276}, "r²SCAN": {"forms": 27, "paths": 18, "further_tops_looked_at": 2}}, "forms": [{"form": "A", "Pd": {"height_A": -2.62, "neighbours_A": {"Cu": [2.57, 2.58, 2.6, 2.6, 2.65, 2.72, 2.72, 2.76, 2.79, 2.8, 2.83, 2.87, 2.91]}, "next_atom_beyond_those_A": 3.23, "Voronoi_volume_A3": 14.0, "from_the_nearest_Cu_site_A": 0.09, "Bader_charge_e": -0.32}, "emptiest_Cu_site_before_it_was_emptied": {"height_A": -1.56, "neighbours_A": {"Cu": [2.34, 2.36, 2.4, 2.42, 2.43, 2.45, 2.57, 2.57, 2.81], "Ti": [2.69]}, "next_atom_beyond_those_A": 3.22, "Voronoi_volume_A3": 11.8}, "nearest_atom_to_that_site_now_A": 2.03, "Pd_to_that_A": 4.08, "over_the_lowest_form_eV": {"r²SCAN": 0.0}}, {"form": "B", "Pd": {"height_A": -1.0, "neighbours_A": {"N": [2.18], "Cu": [2.61, 2.61, 2.63, 2.66, 2.71, 2.76, 2.77, 2.82], "Ti": [2.88, 2.97]}, "next_atom_beyond_those_A": 3.12, "Voronoi_volume_A3": 14.4, "from_the_nearest_Cu_site_A": 0.4, "Bader_charge_e": -0.33}, "emptiest_Cu_site_before_it_was_emptied": {"height_A": -1.44, "neighbours_A": {"Cu": [2.35, 2.36, 2.41, 2.51, 2.51, 2.59, 2.61, 2.69, 2.81], "Ti": [2.67]}, "next_atom_beyond_those_A": 3.06, "Voronoi_volume_A3": 12.7}, "nearest_atom_to_that_site_now_A": 1.58, "Pd_to_that_A": 2.19, "host_atoms_well_off_their_sites": 3, "over_the_lowest_form_eV": {"r²SCAN": 0.01}}, {"form": "C", "Pd": {"height_A": -1.04, "neighbours_A": {"N": [2.24], "Cu": [2.57, 2.58, 2.63, 2.67, 2.67, 2.74, 2.75, 2.81], "Ti": [2.78]}, "next_atom_beyond_those_A": 3.03, "Voronoi_volume_A3": 14.4, "from_the_nearest_Cu_site_A": 0.51, "Bader_charge_e": -0.34}, "emptiest_Cu_site_before_it_was_emptied": {"height_A": -1.44, "neighbours_A": {"Cu": [2.35, 2.36, 2.41, 2.51, 2.51, 2.59, 2.61, 2.69, 2.81], "Ti": [2.67]}, "next_atom_beyond_those_A": 3.06, "Voronoi_volume_A3": 12.7}, "nearest_atom_to_that_site_now_A": 1.69, "Pd_to_that_A": 2.02, "host_atoms_well_off_their_sites": 1, "over_the_lowest_form_eV": {"r²SCAN": 0.07}}, {"form": "D", "Pd": {"height_A": -1.23, "neighbours_A": {"Cu": [2.5, 2.54, 2.58, 2.61, 2.62, 2.64, 2.67, 2.73, 2.93, 3.02], "N": [2.63], "Ti": [2.66]}, "next_atom_beyond_those_A": 3.26, "Voronoi_volume_A3": 13.5, "from_the_nearest_Cu_site_A": 0.26, "Bader_charge_e": -0.45}, "emptiest_Cu_site_before_it_was_emptied": {"height_A": -1.56, "neighbours_A": {"Cu": [2.34, 2.36, 2.4, 2.42, 2.43, 2.45, 2.57, 2.57, 2.81], "Ti": [2.69]}, "next_atom_beyond_those_A": 3.22, "Voronoi_volume_A3": 11.8}, "nearest_atom_to_that_site_now_A": 1.96, "Pd_to_that_A": 4.02, "over_the_lowest_form_eV": {"r²SCAN": 0.22}}, {"form": "E", "Pd": {"height_A": -0.96, "neighbours_A": {"N": [2.18], "Cu": [2.53, 2.53, 2.55, 2.58, 2.72, 2.73, 2.93], "Ti": [2.81, 2.9]}, "next_atom_beyond_those_A": 3.01, "Voronoi_volume_A3": 13.9, "from_the_nearest_Cu_site_A": 0.24, "Bader_charge_e": -0.37}, "emptiest_Cu_site_before_it_was_emptied": {"height_A": -1.39, "neighbours_A": {"Cu": [2.44, 2.44, 2.45, 2.47, 2.48, 2.48, 2.56, 2.61, 2.87], "Ti": [2.76], "N": [2.86]}, "next_atom_beyond_those_A": 3.27, "Voronoi_volume_A3": 12.6}, "nearest_atom_to_that_site_now_A": 1.36, "Pd_to_that_A": 3.54, "host_atoms_well_off_their_sites": 1, "over_the_lowest_form_eV": {"r²SCAN": 0.35}}], "lowest_form_over_the_lowest_state_of_Pd_here_eV": {"r²SCAN": 0.27, "PBEsol": 0.26, "RPBE": 0.29}, "main_hops": [{"hop": 1, "between_forms": ["one that isn't listed", "one that isn't listed"], "atoms_that_move_A": [["Cu", 2.12]], "Cu_at_the_top": {"height_A": -1.2, "neighbours_A": {"Cu": [2.35, 2.39, 2.46, 2.71, 2.96], "Pd": [2.53], "N": [2.61], "Ti": [2.63]}, "next_atom_beyond_those_A": 3.0, "Voronoi_volume_A3": 14.7, "Bader_charge_e": -0.02}, "top_over_the_lowest_form_eV": {"r²SCAN": 0.87}}, {"hop": 2, "between_forms": ["one that isn't listed", "one that isn't listed"], "atoms_that_move_A": [["Cu", 1.79], ["Cu", 1.22]], "Cu_at_the_top": {"height_A": -0.99, "neighbours_A": {"N": [2.32], "Cu": [2.36, 2.47, 2.52, 2.59, 2.59], "Ti": [2.61, 2.87]}, "next_atom_beyond_those_A": 3.01, "Voronoi_volume_A3": 14.0, "Bader_charge_e": 0.0}, "top_over_the_lowest_form_eV": {"r²SCAN": 0.88}}, {"hop": 3, "between_forms": ["one that isn't listed", "one that isn't listed"], "atoms_that_move_A": [["Cu", 2.12]], "Cu_at_the_top": {"height_A": -1.32, "neighbours_A": {"Cu": [2.35, 2.4, 2.42, 2.57, 2.6], "Pd": [2.55], "Ti": [2.6]}, "next_atom_beyond_those_A": 2.87, "Voronoi_volume_A3": 14.1, "Bader_charge_e": -0.07}, "top_over_the_lowest_form_eV": {"r²SCAN": 0.9}}, {"hop": 4, "between_forms": ["E", "D"], "atoms_that_move_A": [["Pd", 2.13], ["Cu", 2.1], ["Cu", 1.55]], "Pd_at_the_top": {"height_A": -1.16, "neighbours_A": {"Cu": [2.44, 2.57, 2.66, 2.69, 2.69, 2.7, 2.79, 3.07, 3.21], "Ti": [2.56, 3.08], "N": [2.71, 3.04]}, "next_atom_beyond_those_A": 3.58, "Voronoi_volume_A3": 14.7, "Bader_charge_e": -0.41}, "top_over_its_two_ends_eV": {"r²SCAN": [0.56, 0.69]}, "top_over_the_lowest_form_eV": {"r²SCAN": 0.91}}], "lowest_route_along_[110]": {"hops_in_a_repeat": 36, "repeat_A": {"[110]": 12.64, "[-110]": 2.53}, "highest_hop": 4, "migration_barrier_eV": {"r²SCAN": 0.91, "PBEsol": 1.05, "RPBE": 0.72}}, "lowest_route_along_[-110]": {"hops_in_a_repeat": 36, "repeat_A": {"[110]": 12.64, "[-110]": 2.53}, "highest_hop": 4, "migration_barrier_eV": {"r²SCAN": 0.91, "PBEsol": 1.05, "RPBE": 0.72}}}, {"defect": "Pd as an interstitial, or on a site beside an interstitial Cu atom", "searched": {"PET-MAD": {"starts": 252, "forms": 99, "paths": 608}, "r²SCAN": {"forms": 13, "paths": 12, "further_tops_looked_at": 18}}, "forms": [{"form": "A", "Pd": {"height_A": -2.73, "neighbours_A": {"Cu": [2.57, 2.59, 2.62, 2.63, 2.66, 2.66, 2.72, 2.76, 2.8, 2.86, 2.9, 2.97, 3.01, 3.12]}, "next_atom_beyond_those_A": 3.35, "Voronoi_volume_A3": 14.1, "from_the_nearest_Cu_site_A": 0.16, "Bader_charge_e": -0.29}, "Cu_atom_farthest_off_a_site": {"height_A": -1.46, "neighbours_A": {"Cu": [2.3, 2.3, 2.32, 2.35, 2.56, 2.61, 2.63, 2.64], "Ti": [2.61]}, "next_atom_beyond_those_A": 3.12, "Voronoi_volume_A3": 12.2, "from_the_nearest_Cu_site_A": 1.24}, "Pd_to_that_A": 3.12, "host_atoms_well_off_their_sites": 3, "over_the_lowest_form_eV": {"r²SCAN": 0.0}}, {"form": "B", "Pd": {"height_A": -0.84, "neighbours_A": {"N": [2.13], "Cu": [2.42, 2.44, 2.56, 2.56, 2.67, 2.72, 2.77], "Ti": [2.67]}, "next_atom_beyond_those_A": 2.95, "Voronoi_volume_A3": 12.9, "from_the_nearest_Cu_site_A": 1.0, "Bader_charge_e": -0.39}, "Cu_atom_farthest_off_a_site": {"height_A": -0.69, "neighbours_A": {"N": [1.94], "Cu": [2.27, 2.28, 2.51, 2.54, 2.63]}, "next_atom_beyond_those_A": 2.65, "Voronoi_volume_A3": 11.7, "from_the_nearest_Cu_site_A": 1.18}, "Pd_to_that_A": 4.48, "host_atoms_well_off_their_sites": 2, "over_the_lowest_form_eV": {"r²SCAN": 0.47}}, {"form": "C", "Pd": {"height_A": -1.4, "neighbours_A": {"Cu": [2.47, 2.53, 2.57, 2.61, 2.63, 2.64, 2.65, 2.68, 2.73, 2.94], "Ti": [2.63], "N": [3.0]}, "next_atom_beyond_those_A": 3.35, "Voronoi_volume_A3": 13.5, "from_the_nearest_Cu_site_A": 0.11, "Bader_charge_e": -0.52}, "Cu_atom_farthest_off_a_site": {"height_A": -1.5, "neighbours_A": {"Cu": [2.21, 2.28, 2.38, 2.38, 2.46, 2.5], "Pd": [2.53], "Ti": [2.66]}, "next_atom_beyond_those_A": 2.88, "Voronoi_volume_A3": 11.8, "from_the_nearest_Cu_site_A": 1.17}, "Pd_to_that_A": 2.53, "host_atoms_well_off_their_sites": 2, "over_the_lowest_form_eV": {"r²SCAN": 0.49}}, {"form": "D", "Pd": {"height_A": -1.02, "neighbours_A": {"N": [2.33], "Cu": [2.49, 2.62, 2.63, 2.64, 2.66, 2.69, 2.74, 2.99, 2.99], "Ti": [2.61]}, "next_atom_beyond_those_A": 3.03, "Voronoi_volume_A3": 13.8, "from_the_nearest_Cu_site_A": 0.26, "Bader_charge_e": -0.4}, "Cu_atom_farthest_off_a_site": {"height_A": -2.99, "neighbours_A": {"Cu": [2.28, 2.31, 2.34, 2.35, 2.37, 2.39, 2.48, 2.51, 2.7, 2.75, 2.77]}, "next_atom_beyond_those_A": 3.29, "Voronoi_volume_A3": 10.8, "from_the_nearest_Cu_site_A": 1.25}, "Pd_to_that_A": 4.98, "host_atoms_well_off_their_sites": 2, "over_the_lowest_form_eV": {"r²SCAN": 0.78}}, {"form": "E", "Pd": {"height_A": -0.96, "neighbours_A": {"N": [2.21], "Cu": [2.52, 2.55, 2.57, 2.58, 2.7, 2.79, 2.95], "Ti": [2.82, 2.89]}, "next_atom_beyond_those_A": 2.99, "Voronoi_volume_A3": 13.9, "from_the_nearest_Cu_site_A": 1.22, "Bader_charge_e": -0.37}, "Cu_atom_farthest_off_a_site": {"height_A": -2.03, "neighbours_A": {"Cu": [2.23, 2.25, 2.27, 2.29, 2.37, 2.39, 2.59, 2.73, 2.79]}, "next_atom_beyond_those_A": 2.99, "Voronoi_volume_A3": 11.3, "from_the_nearest_Cu_site_A": 1.48}, "Pd_to_that_A": 2.99, "host_atoms_well_off_their_sites": 5, "over_the_lowest_form_eV": {"r²SCAN": 1.09}}], "lowest_form_over_the_lowest_state_of_Pd_here_eV": {"r²SCAN": 0.46, "PBEsol": 0.46, "RPBE": 0.3}, "main_hops": [{"hop": 1, "between_forms": ["one that isn't listed", "one that isn't listed"], "atoms_that_move_A": [["Cu", 1.5], ["Cu", 1.14], ["Cu", 1.1]], "Cu_at_the_top": {"height_A": -1.08, "neighbours_A": {"Cu": [2.39, 2.41, 2.45, 2.45, 2.51, 2.82, 2.83], "N": [2.42], "Ti": [2.67]}, "next_atom_beyond_those_A": 3.0, "Voronoi_volume_A3": 12.9, "Bader_charge_e": -0.01}, "top_over_the_lowest_form_eV": {"r²SCAN": 1.14}}, {"hop": 2, "between_forms": ["B", "E"], "atoms_that_move_A": [["Cu", 2.08], ["Cu", 1.72], ["Cu", 0.83]], "Cu_at_the_top": {"height_A": -1.15, "neighbours_A": {"Cu": [2.34, 2.35, 2.45, 2.46, 2.47], "Pd": [2.47], "N": [2.52], "Ti": [2.66]}, "next_atom_beyond_those_A": 2.98, "Voronoi_volume_A3": 12.6, "Bader_charge_e": -0.02}, "top_over_its_two_ends_eV": {"r²SCAN": [0.7, 0.08]}, "top_over_the_lowest_form_eV": {"r²SCAN": 1.18}}, {"hop": 3, "between_forms": ["E", "C"], "atoms_that_move_A": [["Cu", 1.26], ["Pd", 1.11], ["Cu", 1.01], ["Cu", 0.91], ["Cu", 0.85]], "Pd_at_the_top": {"height_A": -1.06, "neighbours_A": {"N": [2.34], "Cu": [2.53, 2.56, 2.58, 2.58, 2.59, 2.71, 2.8, 2.84], "Ti": [2.71, 3.03]}, "next_atom_beyond_those_A": 3.26, "Voronoi_volume_A3": 13.9, "Bader_charge_e": -0.39}, "top_over_its_two_ends_eV": {"r²SCAN": [0.11, 0.72]}, "top_over_the_lowest_form_eV": {"r²SCAN": 1.2}}, {"hop": 4, "between_forms": ["D", "B"], "atoms_that_move_A": [["Cu", 2.9], ["Cu", 1.96], ["Cu", 1.11], ["Pd", 0.84]], "Pd_at_the_top": {"height_A": -1.32, "neighbours_A": {"Cu": [2.48, 2.49, 2.54, 2.6, 2.69, 2.74, 2.8, 2.8, 2.83, 2.88], "Ti": [2.6], "N": [2.92]}, "next_atom_beyond_those_A": 3.18, "Voronoi_volume_A3": 14.0, "Bader_charge_e": -0.45}, "top_over_its_two_ends_eV": {"r²SCAN": [0.47, 0.78]}, "top_over_the_lowest_form_eV": {"r²SCAN": 1.25}}], "lowest_route_along_[110]": {"highest_hop": 4, "migration_barrier_eV": {"r²SCAN": 1.25, "PBEsol": 1.33, "RPBE": 0.99}}, "lowest_route_along_[-110]": {"highest_hop": 4, "migration_barrier_eV": {"r²SCAN": 1.25, "PBEsol": 1.33, "RPBE": 0.99}}}], "result": {"in the perfect crystal": {"carried_in_r²SCAN_by": "Pd in place of Cu, with one Cu vacancy", "activation_energy_eV": {"r²SCAN": 2.07, "PBEsol": 2.21, "RPBE": 1.82}}, "along [110]": {"carried_in_r²SCAN_by": "Pd in place of Cu, with one Cu vacancy", "activation_energy_eV": {"r²SCAN": 1.18, "PBEsol": 1.31, "RPBE": 1.01}}, "along [-110]": {"carried_in_r²SCAN_by": "Pd in place of Cu, with one Cu vacancy", "activation_energy_eV": {"r²SCAN": 1.18, "PBEsol": 1.31, "RPBE": 1.01}}, "segregation_energy_eV_negative_if_bound": {"r²SCAN": -0.39, "PBEsol": -0.39, "RPBE": -0.31}, "easiest_top_over_the_lowest_state_in_the_perfect_crystal_eV": {"r²SCAN": 0.79, "PBEsol": 0.92, "RPBE": 0.7}, "easiest_direction_less_the_perfect_crystal_eV": {"r²SCAN": -0.89, "PBEsol": -0.89, "RPBE": -0.82}, "agreement": "The methods agree on the sign. In r²SCAN, PBEsol and RPBE the activation energy is lower along the interface. They span 0.07 eV, or 8% of the largest.", "with_the_segregation_energy_counted": {"about": "That difference plus the segregation energy is the change in the activation energy of the flux of Pd, while it's dilute and in equilibrium with the perfect crystal. A strongly bound one soon fills its sites, and then gains less.", "easiest_direction_less_the_perfect_crystal_eV": {"r²SCAN": -1.28, "PBEsol": -1.28, "RPBE": -1.12}, "agreement": "The methods agree on the sign. In r²SCAN, PBEsol and RPBE that flux has a lower activation energy along the interface. They span 0.16 eV, or 12% of the largest."}, "log10_rates": {"about": "The common logarithm of (kT/h) exp(−E/kT), per second, with that activation energy as E. The prefactor is assumed, and entropies and correlation are left out, so it may be off by a few powers of ten.", "at_100_C": {"easiest direction": {"r²SCAN": -3.0, "PBEsol": -4.8, "RPBE": -0.8, "spread": 4.0}, "perfect crystal": {"r²SCAN": -15.1, "PBEsol": -17.0, "RPBE": -11.7, "spread": 5.3}}, "at_400_C": {"easiest direction": {"r²SCAN": 4.3, "PBEsol": 3.3, "RPBE": 5.6, "spread": 2.3}, "perfect crystal": {"r²SCAN": -2.4, "PBEsol": -3.4, "RPBE": -0.5, "spread": 2.9}}}}, "structures": {"of": "Pd in place of Cu, with one Cu vacancy, at the interface, relaxed in r²SCAN", "cell_A": [[-7.5849, 5.0566, 0.0], [-5.0566, -7.5849, 0.0], [3.7924, -2.5283, 23.6599]], "interface_at_z_A": 11.83, "symbols": "Ti N Ti N Ti N Ti N Ti N Ti N Ti N Ti N Ti N Cu Cu Cu Cu Cu Cu Cu Cu Cu Cu Cu Cu Cu Ti N Ti N Ti N Ti N Ti N Ti N Ti N Ti N Ti N Ti N Ti N Ti N Ti N Ti N Ti N Ti N Ti N Ti N Ti N Ti N Ti N Ti N Ti N Ti N Ti N Ti N Ti N Cu Cu Cu Cu Cu Cu Cu Cu Cu Cu Cu Cu Cu Cu Cu Cu Cu Cu Cu Cu Cu Cu Cu Cu Cu Cu Cu Cu Cu Cu Cu Cu Cu Cu Cu Cu Cu Cu Cu Cu Cu Cu Cu Cu Cu Cu Cu Cu Cu Cu Cu Cu Cu Cu Cu Cu Cu Cu Cu Cu Cu Cu Cu Cu Cu Cu Cu Cu Cu Cu Cu Cu Cu Cu Cu Cu Cu Cu Cu Cu Cu Cu Cu Cu Cu Cu Cu Cu Cu Cu Pd", "lowest_form_A": [[10.54, 2.14, 19.23], [12.64, 2.53, 19.19], [7.21, -2.96, 19.23], [9.26, -2.53, 19.24], [8.89, -0.43, 19.23], [10.96, -0.0, 19.24], [13.02, 0.43, 19.23], [10.11, -6.74, 19.23], [9.68, -4.68, 19.23], [11.78, -4.2, 19.31], [11.34, -2.1, 19.23], [13.5, -1.66, 19.32], [8.01, 3.84, 19.24], [10.11, 4.21, 19.23], [4.63, -1.31, 19.24], [6.72, -0.87, 19.32], [6.32, 1.26, 19.27], [8.45, 1.66, 19.31], [6.32, 1.26, 21.86], [13.81, -1.35, 21.41], [8.88, -1.25, 21.75], [8.76, 1.35, 21.41], [8.83, 3.83, 21.75], [11.39, -6.36, 21.75], [11.34, -1.28, 21.75], [11.37, 1.24, 21.68], [6.3, -3.79, 21.67], [6.41, -1.18, 21.41], [13.93, 1.26, 21.67], [8.85, -3.77, 21.68], [11.46, -3.88, 21.41], [4.27, 0.86, 12.96], [6.32, 1.26, 13.0], [5.9, 3.35, 13.01], [8.02, 3.79, 13.01], [2.54, -1.62, 12.98], [4.63, -1.27, 12.99], [6.74, -0.83, 13.01], [8.84, -0.43, 12.96], [8.38, 1.67, 12.98], [10.55, 2.11, 12.97], [10.13, 4.13, 13.01], [7.16, -2.94, 12.98], [9.28, -2.57, 12.98], [11.38, -2.12, 12.93], [10.94, 0.02, 12.94], [13.07, 0.41, 12.96], [12.62, 2.51, 13.0], [9.66, -4.64, 12.91], [6.32, 1.26, 15.11], [8.42, 1.68, 15.05], [8.01, 3.8, 15.07], [10.11, 4.2, 15.04], [4.64, -1.27, 15.06], [6.74, -0.85, 15.06], [8.85, -0.43, 15.06], [10.95, -0.01, 15.01], [10.52, 2.08, 15.08], [12.64, 2.52, 15.02], [7.16, -2.95, 15.06], [9.27, -2.54, 15.01], [11.38, -2.11, 15.06], [5.9, 3.37, 15.05], [13.06, 0.41, 15.06], [2.53, -1.69, 15.02], [9.7, -4.64, 15.06], [4.22, 0.84, 15.04], [8.42, 1.68, 17.18], [10.53, 2.1, 17.19], [10.12, 4.2, 17.16], [7.17, -2.95, 17.18], [6.74, -0.84, 17.18], [8.85, -0.42, 17.19], [10.95, 0.0, 17.15], [13.06, 0.42, 17.18], [12.64, 2.52, 17.15], [9.69, -4.64, 17.18], [9.28, -2.54, 17.15], [11.38, -2.11, 17.18], [13.48, -1.69, 17.18], [8.0, 3.79, 17.2], [10.11, -6.74, 17.15], [4.64, -1.26, 17.19], [11.8, -4.22, 17.18], [6.32, 1.26, 17.23], [7.58, 2.56, 23.44], [15.13, -0.02, 23.44], [10.09, 0.03, 23.45], [10.1, 2.51, 23.4], [5.09, -2.5, 23.44], [12.64, -5.08, 23.44], [12.66, -0.01, 23.41], [12.64, 2.53, 23.43], [7.56, -2.51, 23.4], [7.61, 0.01, 23.44], [10.13, -5.03, 23.4], [10.13, -2.55, 23.45], [12.61, -2.53, 23.44], [5.07, 6.33, 1.56], [7.57, -3.79, 1.57], [7.59, 3.79, 1.56], [2.52, -1.26, 1.56], [2.54, 1.27, 1.58], [10.11, -1.26, 1.58], [10.11, 3.8, 1.56], [5.05, -1.25, 1.56], [5.06, 1.26, 1.57], [5.05, 3.81, 1.58], [7.59, -1.26, 1.58], [7.58, 1.28, 1.58], [10.1, 1.27, 1.58], [6.32, 5.07, 3.36], [1.27, 0.01, 3.37], [8.85, 2.55, 3.38], [8.84, 5.07, 3.36], [3.78, -0.0, 3.37], [3.79, 2.54, 3.37], [11.37, 2.53, 3.37], [6.31, -2.52, 3.36], [6.31, 0.01, 3.38], [6.32, 2.54, 3.38], [8.85, -2.53, 3.37], [8.84, 0.01, 3.38], [11.38, 0.02, 3.38], [2.52, -1.26, 5.19], [2.52, 1.26, 5.18], [10.12, 3.83, 5.16], [5.03, -1.26, 5.18], [5.03, 1.27, 5.17], [5.06, 3.82, 5.16], [7.58, -3.79, 5.15], [7.56, -1.27, 5.15], [7.59, 1.28, 5.15], [7.58, 3.84, 5.16], [10.11, -1.26, 5.14], [10.13, 1.28, 5.18], [12.67, 1.28, 5.18], [3.75, 0.0, 7.0], [3.76, 2.58, 6.95], [6.3, -2.53, 7.01], [6.31, -0.01, 6.9], [6.3, 2.57, 6.9], [6.34, 5.08, 7.03], [8.8, -2.55, 6.94], [8.86, -0.04, 6.92], [8.84, 2.59, 6.9], [8.85, 5.07, 7.05], [11.42, 0.02, 6.96], [11.41, 2.6, 6.94], [8.87, -5.07, 7.02], [5.07, 1.38, 8.63], [5.02, 3.88, 8.86], [7.61, -1.34, 8.83], [7.57, 1.17, 8.6], [7.57, 3.65, 8.74], [10.04, -1.29, 8.76], [10.12, 1.38, 8.52], [10.02, 3.99, 9.16], [5.12, -1.16, 8.73], [12.66, 1.34, 8.82], [7.56, -3.79, 8.82], [10.06, -3.72, 8.75], [6.28, 2.47, 10.46], [13.33, 0.25, 10.97], [8.79, -0.6, 10.95], [8.88, 1.94, 10.41], [4.72, -1.72, 11.04], [3.91, 0.44, 10.41], [11.02, 0.18, 10.31], [11.38, 2.53, 10.58], [7.13, -2.69, 10.97], [6.42, 0.03, 10.45], [8.97, -4.69, 10.76], [11.36, -2.17, 10.88], [8.03, 4.11, 11.06], [2.58, -1.42, 9.21]], "top_of_the_easiest_route_A": [[10.54, 2.14, 19.23], [12.64, 2.53, 19.19], [7.21, -2.96, 19.23], [9.26, -2.53, 19.24], [8.89, -0.43, 19.23], [10.96, -0.0, 19.24], [13.02, 0.43, 19.23], [10.11, -6.74, 19.23], [9.68, -4.68, 19.23], [11.78, -4.2, 19.31], [11.34, -2.1, 19.23], [13.5, -1.66, 19.32], [8.01, 3.84, 19.24], [10.11, 4.21, 19.23], [4.63, -1.31, 19.24], [6.72, -0.87, 19.32], [6.32, 1.26, 19.27], [8.45, 1.66, 19.31], [6.32, 1.26, 21.86], [13.81, -1.35, 21.41], [8.88, -1.25, 21.75], [8.76, 1.35, 21.41], [8.83, 3.83, 21.75], [11.39, -6.36, 21.75], [11.34, -1.28, 21.75], [11.37, 1.24, 21.68], [6.3, -3.79, 21.67], [6.41, -1.18, 21.41], [13.93, 1.26, 21.67], [8.85, -3.77, 21.68], [11.46, -3.88, 21.41], [4.24, 0.88, 12.99], [6.29, 1.27, 13.01], [5.89, 3.36, 13.02], [7.99, 3.8, 12.99], [2.5, -1.6, 12.99], [4.62, -1.25, 12.98], [6.7, -0.83, 13.02], [8.83, -0.42, 13.03], [8.38, 1.64, 12.97], [10.52, 2.11, 12.98], [10.09, 4.12, 13.0], [7.13, -2.95, 13.0], [9.25, -2.5, 12.95], [11.37, -2.11, 12.97], [10.93, 0.03, 13.01], [13.05, 0.42, 12.98], [12.62, 2.54, 13.0], [9.65, -4.63, 12.94], [6.31, 1.27, 15.11], [8.41, 1.68, 15.05], [7.99, 3.8, 15.06], [10.1, 4.21, 15.03], [4.61, -1.27, 15.07], [6.72, -0.84, 15.06], [8.83, -0.43, 15.09], [10.94, 0.0, 15.04], [10.5, 2.1, 15.09], [12.63, 2.53, 15.03], [7.15, -2.95, 15.07], [9.26, -2.52, 15.02], [11.36, -2.1, 15.07], [5.89, 3.37, 15.06], [13.06, 0.42, 15.07], [2.51, -1.68, 15.02], [9.68, -4.62, 15.07], [4.2, 0.85, 15.05], [8.41, 1.68, 17.18], [10.52, 2.11, 17.2], [10.1, 4.21, 17.16], [7.16, -2.95, 17.19], [6.73, -0.84, 17.18], [8.84, -0.42, 17.2], [10.94, 0.01, 17.16], [13.05, 0.42, 17.18], [12.64, 2.53, 17.16], [9.69, -4.64, 17.19], [9.27, -2.54, 17.16], [11.37, -2.11, 17.19], [13.48, -1.69, 17.18], [8.0, 3.79, 17.19], [10.11, -6.73, 17.15], [4.63, -1.26, 17.2], [11.79, -4.21, 17.18], [6.31, 1.26, 17.23], [7.59, 2.55, 23.44], [15.15, -0.02, 23.43], [10.1, 0.02, 23.44], [10.11, 2.5, 23.39], [5.1, -2.51, 23.43], [12.66, -5.08, 23.44], [12.68, -0.02, 23.39], [12.65, 2.52, 23.42], [7.57, -2.52, 23.4], [7.62, 0.0, 23.43], [10.14, -5.03, 23.39], [10.15, -2.56, 23.44], [12.63, -2.53, 23.43], [5.09, 6.32, 1.54], [7.6, -3.8, 1.55], [7.61, 3.78, 1.54], [2.55, -1.28, 1.53], [2.56, 1.27, 1.56], [10.14, -1.27, 1.56], [10.14, 3.79, 1.54], [5.08, -1.27, 1.54], [5.08, 1.25, 1.56], [5.08, 3.8, 1.57], [7.62, -1.28, 1.57], [7.61, 1.27, 1.56], [10.12, 1.25, 1.56], [6.37, 5.05, 3.33], [1.31, -0.01, 3.33], [8.89, 2.53, 3.34], [8.88, 5.05, 3.33], [3.82, -0.03, 3.34], [3.83, 2.52, 3.34], [11.41, 2.52, 3.33], [6.34, -2.54, 3.34], [6.36, -0.01, 3.35], [6.36, 2.52, 3.35], [8.88, -2.54, 3.35], [8.88, -0.0, 3.36], [11.42, 0.01, 3.34], [2.58, -1.3, 5.16], [2.57, 1.21, 5.12], [10.15, 3.8, 5.14], [5.07, -1.3, 5.14], [5.09, 1.24, 5.1], [5.13, 3.8, 5.1], [7.61, -3.82, 5.11], [7.61, -1.29, 5.13], [7.64, 1.28, 5.13], [7.65, 3.82, 5.14], [10.17, -1.28, 5.11], [10.18, 1.28, 5.14], [12.72, 1.26, 5.12], [3.82, -0.06, 6.97], [3.87, 2.52, 6.83], [6.3, -2.58, 6.96], [6.34, -0.03, 6.84], [6.37, 2.57, 6.86], [6.42, 5.06, 7.02], [8.88, -2.61, 6.84], [8.94, -0.02, 6.84], [8.92, 2.58, 6.92], [8.9, 5.06, 7.1], [11.54, 0.01, 6.89], [11.46, 2.56, 6.92], [8.9, -5.11, 6.95], [5.11, 1.38, 8.58], [5.13, 3.85, 8.91], [7.69, -1.37, 8.52], [7.6, 1.17, 8.52], [7.59, 3.65, 8.75], [2.7, -1.46, 9.24], [10.26, -1.29, 8.49], [10.23, 1.3, 8.53], [10.07, 4.02, 9.24], [5.25, -1.1, 8.81], [12.79, 1.28, 8.79], [7.56, -3.84, 8.8], [10.12, -3.82, 8.61], [6.31, 2.17, 10.54], [13.03, 0.25, 10.99], [8.86, 2.08, 10.33], [4.67, -1.66, 11.04], [3.9, 0.51, 10.38], [10.17, -0.04, 10.51], [11.35, 2.23, 10.58], [6.89, -2.93, 10.99], [8.93, -4.87, 10.64], [9.12, -2.37, 10.27], [11.52, -2.08, 10.94], [7.86, 4.17, 11.04], [7.52, -0.23, 10.67]]}, "run_times": ["search for forms and paths on the learned potential PET-MAD, 24 runs (107 to 178 atoms): 2 to 4,101 s each on 8 vCPUs (AMD EPYC, AMD EPYC 9755, Intel Xeon).", "search for forms and paths on the learned potential PET-MAD, 3 runs (176 to 178 atoms): 83 to 5,314 s each on 16 vCPUs (AMD EPYC, AMD EPYC 9755, Intel Xeon).", "force constants on the learned potential PET-MAD, from which DFT's optimiser starts, 26 runs (176 to 178 atoms): 67 to 226 s each on 8 vCPUs (AMD EPYC, AMD EPYC 9755, Intel Xeon).", "r²SCAN relaxations of forms, paths and saddles in the DFT code, 33 runs (176 to 178 atoms): 12 to 153 s each on one H100.", "r²SCAN single point, with a search for lower electronic states, in the DFT code, 25 runs (107 to 178 atoms): 36 to 126 s each on one H100.", "PBEsol stresses of the perfect crystal, for its lattice, in the DFT code (1 atoms): 4 s on 16 vCPUs (AMD EPYC).", "PBEsol single point, with a search for lower electronic states, in the DFT code, 13 runs (107 to 178 atoms): 23 to 56 s each on one H100.", "RPBE stresses of the perfect crystal, for its lattice, in the DFT code (1 atoms): 5 s on 16 vCPUs (AMD EPYC).", "RPBE single point, with a search for lower electronic states, in the DFT code, 13 runs (107 to 178 atoms): 24 to 58 s each on one H100.", "r²SCAN single point, with a search for lower electronic states, in the DFT code (177 atoms): 82 s on one H200.", "PBEsol single point, with a search for lower electronic states, in the DFT code (177 atoms): 43 s on one H200.", "RPBE single point, with a search for lower electronic states, in the DFT code (177 atoms): 40 s on one H200.", "r²SCAN relaxations of forms, paths and saddles in the DFT code, 8 runs (107 to 108 atoms): 145 to 521 s each on 8 vCPUs (AMD EPYC, AMD EPYC 9755, Intel Xeon)."]}